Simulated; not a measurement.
{"material": "amorphous Nb₅₅Hf₄₅ oxide", "nominal_atomic_percent": {"Hf": 13.74, "Nb": 16.79, "O": 69.47}, "how_its_cells_were_made": "The learned potential PET-MAD-S 1.6 cooled 6 melts of about 99 atoms (starting temperature 3900 to 4400 K) at 85 to 97 K/ps, with its pressure corrected to DFT's, to 45% of their starting temperature, and then to 300 K in a few ps. VASP, in r²SCAN+rVV10 without spin, then relaxed each glass's atoms and volume at 0 K. Springs kept the hot anions from pairing. So fast a quench leaves more disorder than a real glass has, and the composition may really crystallise or unmix.", "cell": "Number 6 of 6. One cell's values scatter about the glass's.", "atoms_in_the_cell": {"Hf": 14, "Nb": 16, "O": 68}, "structure": {"method": "A learned potential's quench, last relaxed in r²SCAN+rVV10 by our DFT code.", "cubic_cell_side_angstrom": 11.047, "positions_angstrom": {"Hf": [[4.1, 5.05, 6.86], [6.8, 6.64, 6.51], [0.23, 0.1, 8.99], [7.2, 4.27, 4.3], [9.07, 1.86, 5.81], [2.15, 8.26, 9.64], [1.6, 2.78, 6.66], [5.04, 2.99, 9.85], [8.56, 1.64, 2.18], [9.55, 4.33, 7.47], [10.03, 4.48, 1.13], [9.08, 7.81, 4.47], [2.7, 10.83, 4.5], [7.64, 5.75, 9.69]], "Nb": [[0.72, 2.93, 3.42], [4.49, 6.26, 10.0], [5.8, 9.13, 9.19], [8.39, 10.01, 6.67], [2.56, 0.73, 1.21], [5.61, 0.21, 0.39], [3.51, 0.26, 8.06], [7.29, 6.25, 1.88], [1.3, 5.76, 4.37], [1.8, 5.01, 9.84], [10.71, 10.53, 3.63], [3.22, 8.04, 6.53], [10.52, 7.56, 8.14], [3.74, 2.79, 3.96], [0.82, 7.76, 1.76], [8.33, 2.39, 9.71]], "O": [[8.59, 2.91, 0.63], [10.9, 6.45, 1.04], [7.86, 5.46, 7.68], [1.53, 8.83, 0.44], [1.64, 1.15, 7.86], [10.75, 5.86, 7.3], [9.71, 0.07, 2.12], [3.21, 8.92, 4.92], [4.89, 10.84, 9.43], [7.43, 8.47, 5.79], [6.07, 6.28, 0.15], [1.94, 1.83, 4.79], [2.53, 6.15, 5.8], [0.7, 4.02, 5.18], [5.93, 4.83, 5.9], [3.91, 0.96, 3.35], [10.47, 2.63, 2.08], [8.44, 4.81, 2.64], [3.63, 0.3, 6.23], [5.06, 4.82, 8.61], [7.33, 9.71, 8.22], [9.76, 8.34, 6.6], [9.06, 7.23, 9.17], [4.25, 1.78, 0.31], [5.46, 3.24, 3.75], [4.01, 10.47, 1.07], [3.63, 4.4, 10.51], [10.67, 8.66, 2.95], [6.84, 3.89, 10.0], [6.21, 7.2, 8.77], [0.83, 6.63, 9.46], [4.24, 8.23, 10.14], [6.62, 1.47, 10.14], [7.98, 2.31, 3.94], [9.22, 9.93, 4.64], [1.39, 0.74, 10.91], [2.62, 4.28, 3.58], [0.25, 4.73, 2.84], [6.08, 5.65, 3.05], [8.05, 7.72, 2.69], [8.01, 6.17, 4.97], [6.47, 9.57, 10.88], [1.61, 8.25, 7.44], [0.86, 10.38, 5.1], [1.99, 6.93, 2.97], [8.57, 5.76, 0.41], [10.5, 1.49, 4.33], [1.55, 10.79, 2.64], [2.31, 10.25, 9.12], [10.68, 2.66, 7.03], [0.02, 9.18, 9.21], [8.26, 2.43, 7.84], [0.64, 4.1, 10.87], [8.7, 3.81, 5.69], [9.31, 4.19, 9.49], [9.75, 1.13, 9.83], [2.74, 6.51, 10.91], [2.14, 2.37, 2.19], [10.82, 6.72, 4.64], [9.9, 11.02, 7.31], [3.33, 6.6, 8.41], [4.14, 2.04, 8.38], [6.79, 0.71, 1.7], [7.61, 0.46, 5.97], [3.57, 3.35, 5.89], [2.11, 4.18, 8.1], [4.83, 6.96, 6.36], [4.3, 9.25, 7.64]]}}, "density": {"method": "The volume that VASP's r²SCAN+rVV10 gave after the learned potential's quench.", "known_error": "It was 4% from the measured density (root mean square) in 45 oxide glasses and dense films.", "g_per_cm3": 6.25}, "thermal_conductivity": {"method": "Calculated by the harmonic theory of Allen and Feldman, in r²SCAN+rVV10 without spin, by our plane-wave PAW DFT code. That relaxed the cell's atoms again at its volume, to 0.003 eV/Å, and found its force constants by perturbation theory, at 500 eV and Γ. They were interpolated to 4×4×4 wavevectors, with the long-ranged forces of the Born charges. A mode's diffusivity sums its couplings to the others by the heat flux, and we gave that sum's delta function a Gaussian's standard deviation of 1.2 meV, which is four spacings of the lower half of the modes. The modes have Bose–Einstein statistics, and the structure is frozen at every temperature. Anharmonicity, the long free paths of sound waves, any electrons' heat and a film's interfaces are left out.", "known_error": "It usually reads low, and it failed its check on films. For about 55 bulk oxide glasses at room temperature, it gave a median 0.8 of the measured value, and 0.65 to 1.1 for eight in ten. About a quarter of those were measured as diffusivities, which we multiplied by our own heat capacities. For 19 oxide and nitride films the median was 0.8 too, but that range was 0.5 to 1.6, and it predicted the changes between one laboratory's films no better than assuming none. In–Zn and In–Ga–Zn oxides read 0.45 to 0.75, and no oxide of Hf or Zr could be checked. Other temperatures are nearly unchecked, and the cold values can be much lower still, as Si₃N₄'s was at 100 K.", "at_300_k_w_per_m_k": 0.694, "along_x_y_and_z_at_300_k_w_per_m_k": [0.746, 0.707, 0.629], "by_temperature_w_per_m_k": {"100 K": 0.333, "150 K": 0.464, "200 K": 0.564, "250 K": 0.638, "300 K": 0.694, "400 K": 0.766, "500 K": 0.807, "600 K": 0.833}}, "dielectric_response": {"method": "Perturbation theory in r²SCAN+rVV10 by our DFT code, on a shifted 2×2×2 mesh, with the ions' part from the harmonic modes at Γ. One soft mode can dominate that part in a cell.", "known_error": "These weren't themselves checked against measurements. In 356 oxide cells both constants were a median 2% above those of a method in VASP, whose static constant erred by about 25% against measured oxides. That one was 1.6 to 1.8 times too high for five of nine films with much La or Zr, and only 0.4 to 0.6 of the four highest measured constants, those of Nb₂O₅, SrTa₂O₆, LaLuO₃ and a bismuth borate.", "electronic_dielectric_constant": 4.35, "static_dielectric_constant": 18.8, "mean_born_charges_e": {"Hf": 5.27, "Nb": 5.79, "O": -2.45}}, "run_times": ["r²SCAN+rVV10 relaxation, perturbation theory with a field and Allen–Feldman sums in our DFT code (98 atoms): 686 s on 16 vCPUs (AMD EPYC)."]}